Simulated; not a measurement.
{"formula": "NaCa2EuF8", "space_group": "I4/mmm", "property": "Mössbauer parameters", "of": {"nucleus": "151Eu"}, "method": {"name": "r²SCAN", "program": "dft", "known_error": "In our tests its isomer shifts missed 26 measured ones by 1.3 mm/s on average, of a range of 14."}, "notes": ["The parameters are for atoms at rest. Velocities are for the γ ray of 21.54 keV. The coupling is eQVzz, for the ground level's tabulated quadrupole moment Q of +903 mb (Stone, IAEA, INDC(NDS)-0833, 2021).", "The isomer shift is against EuF₃, from the density at the nucleus by a straight line that is fitted to the measured shifts of 26 sites. It spreads the shifts of Eu(II) about half as widely again as they are measured. For Eu(III) it has held only in oxides and a fluoride. Beside Cl and Br, r²SCAN left that ion partly divalent, and its shift 4 mm/s too low. We haven't compared this nucleus's calculated couplings with measured ones.", "Spin–orbit coupling is left out, which can move the gradients at and beside Eu. In our tests it moved some heavy elements' by next to nothing, and Bi's in Bi₂Se₃ by over half.", "The gradients are those of the magnetic state, whose order, uneven filling of the orbitals or slight distortion can give a site a gradient or an asymmetry that the structure's symmetry forbids.", "The line was fitted to shifts from −13.6 to +0.8 mm/s, so one outside that range may be further off.", "The remaining notes are on the crystal's structure and ground state.", "r²SCAN puts Eu's filled 4f levels too high, which narrows the gap of a compound of divalent Eu or closes it, and its volume can be 5% too small. It also binds trivalent Eu too weakly, by about 0.6 eV for each Eu atom beyond its usual error, in our test against measurement.", "Beside the open 4f shell of trivalent Ce, Eu or Yb, the gap in r²SCAN usually opens at the 4f levels, and was 4 to 8 times too narrow in our tests on five oxides.", "r²SCAN can choose the wrong magnetic order, or give one to a crystal that really has none."], "caution": "The crystal's structure or ground state is in some doubt; see the notes after the results.", "values": {"sites": {"Eu": {"isomer_shift_mm_per_s": 1.7, "quadrupole_coupling_mm_per_s": null}}}, "structure": {"cell": {"a": 5.459, "c": 10.897}, "sites": [["Na", "2a", 0, 0, 0], ["Ca", "4d", 0, 0.5, 0.25], ["Eu", "2b", 0, 0, 0.5], ["F", "16m", 0.2432, 0.2432, 0.374]], "relaxed_in": "r²SCAN", "starting_structure": "a calculated one, made by putting other elements into a structure from the Materials Project or the Crystallography Open Database and relaxing it with the learned potential PET-OMat"}, "ground_state": {"method": "r²SCAN", "program": "dft", "energy_above_hull_meV_per_atom": 0, "magnetic_order": "ferromagnetic", "kind_of_order_is_decided_in_this_method": false}, "notes_on_the_results": {"notes": ["At Eu the calculation gives a quadrupole coupling eQVzz of −3.71 mm/s, from Vzz = −2.95 along c and η = 0, with Vzz in 10²¹ V/m².", "No quadrupole coupling is given as a value, since the f shell isn't half full, and this calculation can't be relied on for which of its orbitals are filled.", "No hyperfine field is given, since in our tests at Eu and Gd its contact part was 3 to 8 times the whole measured field.", "The remaining notes are on the crystal's structure and ground state.", "Its Eu has a moment of about 6 μB, which marks it as trivalent, or nearly so. The real trivalent ion has no moment in its ground state, since its orbital moment, which is left out here, cancels its spin. r²SCAN also puts its one empty majority-spin 4f level at or just above the Fermi level, which closes any real gap or makes it far too narrow.", "The magnetic order is undecided, since the lowest states are too close to rank with confidence.", "The gap depends on the order: in r²SCAN and on the same k-points, another state, with opposed spins and no net moment, has a gap that is 0.06 eV wider."]}, "run_times": {"this_property": ["r²SCAN single point with electric field gradients (12 atoms, 256 k-points, spin-polarised): 52 s on 4 vCPUs (Intel Xeon)."]}}